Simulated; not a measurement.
{"formula": "Cr", "space_group": "Im-3m", "property": "the elastic constants, and the bulk, shear and Young's moduli", "method": {"name": "small strains, starting from the crystal as relaxed in PBEsol", "program": "our DFT code", "run_in": "PBEsol", "as_run": ["Our DFT code strained the relaxed crystal, in PBEsol."], "in_general": "The cell is strained slightly along each independent direction, its atoms are relaxed, and the elastic constants are read from the stresses, in the ground state's own method and magnetic order. The moduli are Hill's means for a dense polycrystal at 0 K. They say how a perfect crystal gives at first, and nothing of when it yields or breaks. Our DFT code, VASP or ABINIT gives the forces and stresses, and our own scripts fit the constants to them. Outside our DFT code they also relax the atoms, and they correct VASP's stress for its cutoff."}, "notes": ["Our DFT code strained the relaxed crystal, in PBEsol."], "structure": {"cell": {"a": 2.814}, "sites": [["Cr", "2a", 0, 0, 0]], "relaxed_in": "PBEsol", "starting_structure": "a measured one from the Crystallography Open Database"}, "values": {"bulk_modulus_in_GPa": 284, "shear_modulus_in_GPa": 135, "Young's_modulus_in_GPa": 350}, "notes_on_the_results": {"notes": ["Elastic constants in GPa (atoms relaxed under strains of about 2%): C₁₁ = 540, C₁₂ = 156, C₄₄ = 107.", "A polycrystal, by Hill's mean: bulk modulus 284 GPa, shear modulus 135 GPa, Young's modulus 350 GPa, Poisson's ratio 0.29."]}, "run_times": {"this_calculation": ["Our DFT code, PBEsol relaxation in a fixed cell for the elastic constants, 2 runs (1 atom, 33×33×33 k-mesh, 1 step): 11 to 13 s each on 4 vCPUs (Intel Xeon)."]}}